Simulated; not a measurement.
{"formula": "Li2Pd3B", "space_group": "P4_332", "property": "relaxed structure and ground state", "method": {"name": "r²SCAN", "program": "dft", "in_general": "The crystal is relaxed with density functional theory in a plane-wave PAW code, using r²SCAN, a meta-GGA functional, with spin. DFT starts from a learned potential's guess (PET-MAD or PET-OMat) where that lies near the starting structure, and from the starting structure too where the guess goes far. A few collinear magnetic orders are tried wherever a moment survives, and the relaxation keeps the starting symmetry unless such an order lowers it. All this is at 0 K, for perfectly ordered crystals, without zero-point energy, spin–orbit coupling, a Hubbard U or long-range dispersion forces."}, "structure": {"cell": {"a": 6.772}, "sites": [["Li", "8c", 0.4454, 0.4454, 0.4454], ["Pd", "12d", 0.125, 0.6938, 0.5562], ["B", "4a", 0.125, 0.125, 0.125]], "relaxed_in": "r²SCAN", "starting_structure": "a measured one from the Crystallography Open Database", "before_relaxation": {"space_group": "P4_332", "cell": {"a": 6.753}, "sites": [["Li", "8c", 0.4428, 0.4428, 0.4428], ["Pd", "12d", 0.125, 0.6958, 0.5542], ["B", "4a", 0.125, 0.125, 0.125]]}}, "values": {"volume_Å3_per_atom": 12.94, "density_g_per_cm3": 7.36, "formation_energy_eV_per_atom": -0.448, "cohesive_energy_eV_per_atom": 4.06, "band_gap_eV": 0.0, "magnetic_order": "none"}, "measured": ["Measured at an unlisted temperature: a = 6.753 Å (Eibenstein and Jung, Journal of Solid State Chemistry, 1997; COD 1511224). The relaxed volume is 0.8% larger. In the measured cell, the relaxed fractional coordinates put every atom within 0.03 Å of its measured place."], "notes_on_the_results": {"notes": ["Relaxed Li₂Pd₃B: space group P4_332, 24 atoms in the primitive cell, 12.94 Å³ per atom, 7.36 g/cm³", "Neighbours: Li has 3 Li at 2.58 Å and 9 Pd (3 at 2.73, 3 at 2.84 and 3 at 2.85 Å). Pd has 2 B at 2.14 Å (151° apart), 6 Li (2 at 2.73, 2 at 2.84 and 2 at 2.85 Å) and 6 Pd (4 at 2.78 and 2 at 3.00 Å). B has 6 Pd at 2.14 Å.", "Formation energy: −0.448 eV per atom, from bcc Li (space group Im-3m), fcc Pd (space group Fm-3m, ferromagnetic in r²SCAN, unlike the real metal; the moments lower it by about 10 meV per atom) and α-rhombohedral B (space group R-3m).", "Magnetism: no moments. No lower state came from starting with parallel or opposed spins.", "Band gap (r²SCAN): none, so it is a metal. The density of states at the Fermi level, averaged over about 0.1 eV, is 0.36 per eV per atom."]}, "run_times": {"this_calculation": ["r²SCAN single point, 6 runs (24 atoms): from 11 s (128 k-points, light settings) to 22 s (108 k-points, spin-polarised, light settings) on 4 vCPUs (AMD EPYC), summing to 94 s.", "r²SCAN single point, 5 runs: from 9 s (24 atoms, 500 k-points) to 45 s (48 atoms, 54 k-points, spin-polarised, light settings) on 16 vCPUs (AMD EPYC), summing to 2.1 min.", "r²SCAN relaxation (24 atoms, 128 k-points, 4 steps): 7 s on 16 vCPUs (AMD EPYC).", "r²SCAN single point with band energies (24 atoms, 128 k-points, bands at 48 k-points): 10 s on 16 vCPUs (AMD EPYC).", "Together these used 44 vCPU-minutes."]}}